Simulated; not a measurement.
{"formula": "Ba3Ir(CN)3", "space_group": "P6_3/m", "property": "surface energy and band edges", "of": {"face": "(1 0 -1 0)", "termination": "N, with Ba at 0.33 Å beneath it as cut"}, "method": {"name": "r²SCAN on a slab, with HSE06 for the band edges that are marked so", "program": "dft", "known_error": "In our tests on ten faces, ionisation energies were on average 0.4 eV off in HSE06 and 0.8 in r²SCAN, and up to 1.1 and 1.7 too low (MgO), and seven faces' affinities 0.3 and 0.4 eV off on average, and up to 0.9 and 1.2; the surface energy is untested."}, "notes": ["The cut breaks 7.5 Ba–C (3.01 to 3.18 Å) and 7.5 Ba–N (2.75 to 3.20 Å) bonds per nm², for the two new faces together.", "The slab is bare and stoichiometric. A learned potential (PET-OMat) chose its cut and starting positions, from which r²SCAN relaxed it, with its middle held. A reconstruction may have been missed.", "The values leave out spin–orbit coupling."], "values": {"surface_energy_J_per_m2": 0.48, "ionisation_energy_eV": 2.01, "electron_affinity_eV": 1.32, "ionisation_energy_hse06_eV": 2.2, "electron_affinity_hse06_eV": 1.06, "gap_at_face_eV": 0.69, "tensile_surface_stress_averaged_over_directions_N_per_m": 0.4, "outer_atoms_move_out_from_slab_middle_A": {"N": -0.09}}, "structure": {"cell": {"a": 9.267, "c": 5.793}, "sites": [["Ba", "6h", 0.3757, 0.0715, 0.25], ["Ir", "2c", "1/3", "2/3", 0.25], ["C", "6h", 0.1477, 0.6994, 0.25], ["N", "6h", 0.0303, 0.7262, 0.25]], "relaxed_in": "r²SCAN", "starting_structure": "a calculated one from the Materials Project", "slab": {"atoms": 60, "thickness_A": 24.1, "surface_cell": {"a": 5.79, "b": 9.27, "gamma": 90.0}}}, "ground_state": {"method": "r²SCAN", "program": "dft", "energy_above_hull_meV_per_atom": 0, "magnetic_order": "none"}, "notes_on_the_results": {"notes": ["The band edges in HSE06 rest on its gap for the crystal, of 1.14 eV. In our tests on eight semiconductors of Ru or Ir, HSE06's gaps were 0.3 eV wider than measured on average, and r²SCAN's were the nearer in six.", "The remaining notes are on the crystal's structure and ground state.", "At its size, the gap in r²SCAN is typically 20 to 40% too narrow, by our tests, and can be under half the real one."]}, "run_times": {"this_property": ["The learned potential PET-OMat, first guess at the structure, which DFT may not use (20 atoms): 8 s on 4 vCPUs (Intel Xeon).", "The learned potential PET-OMat, screening and relaxations of candidate slabs, 3 runs (at most 128 atoms): from 93 s (1 face) to 15 min (14 faces) on 16 vCPUs (AMD EPYC), summing to 19 min.", "r²SCAN relaxation in a fixed cell, 6 runs (cell with vacuum): from 19 s (60 atoms, 9 k-points, 5 steps) to 1.7 min (100 atoms, 8 k-points, 5 steps) on 16 vCPUs, summing to 5.3 min.", "r²SCAN single point, 7 runs (cell with vacuum): from 11 s (40 atoms, 16 k-points) to 78 s (100 atoms, 10 k-points) on 16 vCPUs (Intel Xeon), summing to 4.1 min.", "r²SCAN single point, 5 runs: from 16 s (20 atoms, 96 k-points) to 56 s (20 atoms, 100 k-points) on 4 vCPUs (Intel Xeon), summing to 3.0 min.", "r²SCAN single point with band energies, 3 runs (cell with vacuum): from 27 s (60 atoms, 16 k-points, bands at 6 k-points) to 3.6 min (100 atoms, 10 k-points, bands at 18 k-points) on 16 vCPUs (Intel Xeon), summing to 5.4 min.", "r²SCAN single point with band energies, 2 runs (20 atoms, bands at 1 k-point): 21 s (45 k-points) and 25 s (80 k-points) on 4 vCPUs (Intel Xeon).", "HSE06 single point with band energies (20 atoms, 45 k-points, bands at 2 k-points): 28 s on 16 vCPUs (AMD EPYC).", "HSE06 single point (20 atoms, 45 k-points): 98 s on 16 vCPUs (AMD EPYC).", "HSE06 single point, 3 runs (cell with vacuum): from 27 s (40 atoms, 4 k-points) to 87 s (60 atoms, 3 k-points) on 16 vCPUs (Intel Xeon), summing to 3.2 min.", "Together these used 11 vCPU-hours.", "These runs were for 3 cuts of its faces together."]}}